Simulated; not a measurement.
{"formula": "ThRu", "space_group": "Cmcm", "property": "electron–phonon coupling and superconductivity", "method": {"name": "Harmonic phonons and their coupling to the electrons by linear response in PBEsol, with spin–orbit coupling, and then the isotropic Eliashberg equations, with an assumed μ* of 0.13, the conventional value (arXiv:cond-mat/9604124), which we take at the phonons' root mean square energy", "program": "dft", "known_error": "In our tests on 11 heavy superconductors it gave 0.4 to 3.4 times the measured transition temperatures, and typically 0.8 times."}, "notes": ["The mesh of phonons stands for a supercell 11 Å wide. The electrons' smearing of 0.4 eV, with which the phonons were calculated, can hide a weak charge-density wave. For the sums over the Fermi surface, the phonons and their coupling were interpolated onto a much denser mesh.", "A transition temperature of zero means that none was found down to 0.1 K.", "Our own script gets the gap at 0 K, which is Δ and not 2Δ, from the isotropic transition by Mitrović's fit, the coherence length from that gap, and the penetration depth from λ and the plasma energy, as means over directions for a crystal without defects.", "It's in PBEsol since we don't run r²SCAN's linear response with spin–orbit coupling."], "caution": "Some of these results are doubtful; see the notes after them.", "values": {"electron_phonon_coupling_lambda": 0.37, "lambda_by_the_element_that_moves": {"Th": 0.19, "Ru": 0.18}, "three_lowest_branches_share_of_lambda_percent": 37, "most_strongly_coupled_share_of_the_zone_that_gives_half_of_lambda_percent": 42, "superconducting_temperature_K": 0.11, "superconducting_temperature_at_other_mu_star_K": {"0.10": 0.31, "0.16": 0}, "superconducting_temperature_anisotropic_K": 0.15, "superconducting_temperature_by_mcmillans_formula_K": 0.13, "superconducting_temperature_by_allen_and_dynes_formula_K": 0.13, "superconducting_gap_meV": 0.017, "london_penetration_depth_nm": 63, "coherence_length_nm": 3800, "sommerfeld_coefficient_with_phonon_enhancement_mJ_per_K2_per_mol_of_formula_units": 4.2, "states_of_both_spins_at_fermi_level_per_eV_per_atom": 0.64, "plasma_energy_eV": 3.7, "root_mean_square_fermi_speed_1e6_m_per_s": 0.42, "coupling_weighted_logarithmic_mean_phonon_energy_meV": 11, "coupling_weighted_root_mean_square_phonon_energy_meV": 13, "lambda_times_mean_square_phonon_energy_meV2": 61, "phonon_energy_below_which_half_of_lambda_lies_meV": 12, "highest_phonon_energy_meV": 22}, "structure": {"cell": {"a": 3.852, "b": 11.773, "c": 3.936}, "sites": [["Th", "4c", 0, 0.136, 0.25], ["Ru", "4c", 0, 0.4073, 0.25]], "relaxed_in": "r²SCAN", "starting_structure": "a calculated one from the Materials Project"}, "ground_state": {"method": "r²SCAN", "program": "dft", "energy_above_hull_meV_per_atom": 0, "magnetic_order": "none"}, "notes_on_the_results": {"notes": ["The values aren't for the structure given, but for the one to which it relaxes again in PBEsol without spin–orbit coupling, where its volume is 3.4% smaller and its cell's proportions change by 2%.", "The density of states is averaged over much less than 0.1 eV, and a mean over that range differs from it.", "The anisotropic transition temperature is from equations that let the gap vary over the Fermi surface, and follow the density of states away from the Fermi level. At a quarter of that temperature, the middle 90% of the states at the Fermi level have gaps of 0.016 to 0.030 meV, a spread of 67% of their mean. With a transition under 1 K, that spread is unsure, and isn't among the values.", "With an eighth of the points on the mesh for the Fermi surface, λ comes out within 1%, and the transition within 0.1 K. The full mesh's density of states is within 3% of the converged one. The phonons' own mesh wasn't refined. The phonons were calculated directly at none of the wavevectors that would double the primitive cell, so an instability there could be missed."]}, "run_times": {"this_property": ["PBEsol single point (4 atoms, 120 k-points): 3 s on 4 vCPUs (AMD EPYC 9R45).", "PBEsol relaxation, 2 runs (4 atoms): 11 s (400 k-points, 6 steps) and 37 s (2,304 k-points, 5 steps) on 4 vCPUs (Intel Xeon 6975P-C).", "PBEsol+SOC DFPT electron–phonon coupling with its ground state, Boltzmann resistivity and Eliashberg equations (4 atoms, 405 k-points, 15-point q-mesh, 7,680-point fine k- and q-mesh): 2.3 h on 60 vCPUs (Intel Xeon).", "Together these used 135 vCPU-hours."]}}